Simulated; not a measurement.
{"formula": "Sr3Fe2MoO9", "space_group": "C2/m", "property": "relaxed structure and formation energy", "method": {"name": "r²SCAN+U (U = 2.5 eV on Fe and 2.7 eV on Mo)", "program": "dft", "known_error": "On oxides and halides with a U in our tests, it missed measured formation enthalpies by 0.03 eV per atom and volumes by 1% on average. Its competing phases and elements may have used any of our builds. Put on one zero, their energies agreed within 0.13 meV per atom in nine of ten, but about one magnetic run in fifty ended in another state."}, "notes": ["A learned potential took the relaxation's first steps, and DFT finished it. No distortion of lower symmetry was looked for, except any that an order of spins or orbitals brings, so the crystal may be unstable against one.", "The hull is built from a list of measured and predicted phases of these elements, in the same method. Most of those were relaxed by a learned potential and then loosely by DFT, which in a few left the potential's cell as it was.", "The energies of the metals with a U, and of O₂, F₂ and Cl₂, each have a shift that is fitted to measured formation enthalpies.", "A label such as Sr1 counts that element's sites, in the structure's order.", "The formation energy is relative to fcc Sr (ferromagnetic in r²SCAN, unlike the real metal; the moments lower that metal by about 8 meV per Sr atom), Fe's fitted energy, Mo's fitted energy and O₂'s fitted energy.", "Our list of phases has no other structure of this formula, so none was compared.", "The relaxed crystal is itself among the listed phases, one from the Materials Project.", "Its gap is called direct or indirect in the zone of the magnetic cell, which is twice as large as the crystal's primitive cell and folds its bands.", "In our tests on oxides, the gap in r²SCAN with a U missed measured ones by 0.5 eV on average, and was about as often too wide as too narrow.", "r²SCAN+U can choose the wrong magnetic order, or give one to a crystal that really has none."], "values": {"formation_energy_eV_per_atom": -2.519, "energy_above_hull_meV_per_atom": 1, "band_gap_eV": 1.53, "gap_is_direct": true, "least_direct_gap_eV": 1.53, "density_g_per_cm3": 5.56, "volume_Å3_per_atom": 12.24, "magnetic_order": "antiferromagnetic", "kind_of_order_is_decided_in_this_method": true, "net_moment_μB_per_formula_unit": 0.0, "dimensions_of_bonding": 3, "is_polar": false, "nearest_neighbours_Å": {"Fe–O": 1.9, "Mo–O": 1.9, "Sr–O": 2.55}, "neighbours": {"Sr1 and Sr2": "12 O at 2.55 to 3.08 Å [SrO₁₂ cuboctahedron]", "Fe1, Fe2 and Fe3": "6 O at 1.90 to 2.09 Å [FeO₆ octahedron, angles 86 to 93°]", "Mo": "6 O (2 at 1.90, 1 at 1.91 and 3 at 1.92 Å) [MoO₆ octahedron]", "O1, O2 and O3": "2 Fe at 1.90 to 2.03 Å (167 to 180° apart) and 4 Sr at 2.55 to 2.86 Å", "O4, O5 and O6": "1 Mo at 1.90 to 1.92 Å, 1 Fe at 2.06 to 2.09 Å (Mo–O–Fe 161 to 166°) and 4 Sr (2 at 2.60 to 2.69 and 2 at 3.06 to 3.08 Å)", "O7 and O8": "1 Mo at 1.91 to 1.92 Å, 1 Fe at 2.05 to 2.07 Å (Mo–O–Fe 162 to 176°) and 4 Sr at 2.69 to 3.00 Å"}, "shortest_distances_of_other_pairs_Å": {"Sr–Fe": 3.28, "Sr–Mo": 3.45, "Sr–Sr": 3.72, "Fe–Fe": 3.89, "Fe–Mo": 3.93}, "lowest_mixture_of_other_formulas": [{"formula": "Sr2Fe2O5", "space_group": "Ima2", "share_of_atoms": 0.6, "formation_energy_eV_per_atom": -2.415}, {"formula": "SrMoO4", "space_group": "I4_1/a", "share_of_atoms": 0.4, "formation_energy_eV_per_atom": -2.678, "structure_is_from": "the Materials Project"}], "energy_above_that_mixture_meV_per_atom": 1}, "structure": {"cell": {"a": 17.563, "b": 7.934, "c": 5.549, "beta": 108.28}, "sites": [["Sr", "4g", 0, 0.2345, 0], ["Sr", "8j", 0.1598, 0.2417, 0.6571], ["Fe", "2c", 0, 0, 0.5], ["Fe", "2d", 0, 0.5, 0.5], ["Fe", "4i", 0.164, 0, 0.1633], ["Mo", "4i", 0.3325, 0, 0.8351], ["O", "4h", 0, 0.2555, 0.5], ["O", "4i", 0.0777, 0, 0.3046], ["O", "4i", 0.094, 0, 0.8226], ["O", "4i", 0.2424, 0, 0.5354], ["O", "4i", 0.2662, 0, 0.0486], ["O", "4i", 0.4017, 0, 0.6267], ["O", "4i", 0.4257, 0, 0.1281], ["O", "8j", 0.1699, 0.2583, 0.1692]], "relaxed_in": "r²SCAN+U (U = 2.5 eV on Fe and 2.7 eV on Mo)", "before_relaxation": {"source": "a calculated one from the Materials Project", "space_group": "C2/m", "cell": {"a": 17.834, "b": 8.009, "c": 5.63, "beta": 108.37}, "sites": [["Sr", "4g", 0, 0.2331, 0], ["Sr", "8j", 0.1584, 0.2408, 0.6564], ["Fe", "2c", 0, 0, 0.5], ["Fe", "2d", 0, 0.5, 0.5], ["Fe", "4i", 0.1649, 0, 0.1643], ["Mo", "4i", 0.3322, 0, 0.8339], ["O", "4h", 0, 0.2557, 0.5], ["O", "4i", 0.079, 0, 0.309], ["O", "4i", 0.0929, 0, 0.8232], ["O", "4i", 0.2451, 0, 0.5231], ["O", "4i", 0.2612, 0, 0.0326], ["O", "4i", 0.4063, 0, 0.6428], ["O", "4i", 0.4215, 0, 0.1399], ["O", "8j", 0.1689, 0.2571, 0.1694]]}}, "notes_on_the_results": {"notes": ["Through its 12 O, Sr1 shares faces with 6 Sr, 6 Fe and 2 Mo, and corners with 12 Sr. Through its 12 O, Sr2 shares faces with 6 Sr, 5 Fe and 3 Mo, and corners with 12 Sr. Through its 6 O, Fe1 shares faces with 8 Sr, and corners with 6 Fe (Fe–O–Fe 167 to 180°). Through their 6 O, Fe2 and Fe3 each share faces with 8 Sr, and corners with 2 Fe (Fe–O–Fe 167 to 180°) and 4 Mo. Through its 6 O, Mo shares faces with 8 Sr, and corners with 6 Fe.", "Occupations of the d shells' natural orbitals, out of 1 for each spin, with U = 2.5 eV on Fe and 2.7 eV on Mo: Fe1, majority 1.00 × 3, 0.98 × 2 and minority 0.28 × 2, 0.10 × 3; Fe2, majority 1.00 × 3, 0.99, 0.98 and minority 0.30, 0.20, 0.13 × 2, 0.08; Fe3, majority 1.00 × 3, 0.99, 0.98 and minority 0.29, 0.22, 0.12, 0.11 × 2; Mo, majority 0.42 × 2, 0.38 × 3 and minority 0.42, 0.41, 0.38 × 3."]}, "run_times": {"relaxation_and_ground_state": ["The learned potential PET-OMat, first guess at the structure, which DFT may not use (30 atoms): 8 s on 4 vCPUs (Intel Xeon).", "r²SCAN+U single point, 23 runs (spin-polarised): from 22 s (30 atoms, 24 k-points) to 6.0 min (30 atoms, 128 k-points) on 4 vCPUs, summing to 34 min.", "r²SCAN+U single point, 3 runs (60 atoms, spin-polarised): from 4 s (25 k-points, light settings) to 4 s (60 k-points) on one H100 GPU, summing to 12 s.", "r²SCAN+U search for the lowest filling of the orbitals (30 atoms, 9 k-points, spin-polarised, light settings): 85 s on 4 vCPUs (Intel Xeon Platinum 8488C).", "r²SCAN+U relaxation (30 atoms, 48 k-points, spin-polarised, 6 steps): 5 s on one H100 GPU.", "r²SCAN+U relaxation, 2 runs (spin-polarised, 5 steps): 24 s (30 atoms, 24 k-points) and 28 s (60 atoms, 12 k-points) on 16 vCPUs (Intel Xeon).", "r²SCAN+U single point (30 atoms, 48 k-points, light settings): 54 s on 4 vCPUs (Intel Xeon Platinum 8488C).", "r²SCAN+U single point with band energies, 2 runs (60 atoms, 60 k-points, spin-polarised): 6 s (bands at 40 k-points) and 7 s (bands at 58 k-points) on one H100 GPU.", "Together these used 2.6 vCPU-hours and 30 s of an H100."]}}